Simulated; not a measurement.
{"formula": "K4CuAgAs2", "space_group": "C2/m", "property": "orbital make-up of the electronic states", "method": {"name": "r²SCAN+rVV10, with Löwdin's projections of the states", "program": "our DFT code", "known_error": "In our tests on 61 crystals, our DFT code and VASP agreed within 0.05 eV on a centre and 1 point on a share nine times in ten, but another choice of orbitals often changes a share by 10 to 60% of itself, and typically moves a centre by 0.1 eV, or by 0.3 for an early metal's d and 0.7 for a metal's p."}, "notes": ["Our DFT code projects the states on free atoms' orbitals, made orthogonal by Löwdin's method, and our own script averages over energy, so counts and shares are approximate.", "A shell's centre is the mean energy of the middle 80% of its filled states, over all its element's atoms, and its marks are the means around their 10% and 90% points. Its count includes its share of the bonds, so a formally empty shell has one too.", "Energies are from the valence-band top, and states are counted down to −12 eV, or −17 for K 3p, As 4s and As 4p. A shell may have gaps between its marks, so its centre is a mean and needn't be a level. Weight in a distant band can pull a mark far out, and the centre too.", "The shares of the highest filled and the lowest empty state are means over any states that are degenerate with them. Those within 0.3 eV can differ, since a flatter band nearby can outweigh that state.", "The remaining notes are on the crystal's structure and ground state.", "The gap in r²SCAN+rVV10 is typically 20 to 30% too narrow, by our tests."], "caution": "Some of these results are doubtful; see the notes after them.", "structure": {"cell": {"a": 7.716, "b": 9.914, "c": 5.857, "beta": 92.03}, "sites": [["K", "8j", 0.1427, 0.3296, 0.2505], ["Cu", "2a", 0, 0, 0], ["Ag", "2c", 0, 0, 0.5], ["As", "4i", 0.2505, 0, 0.2337]], "relaxed_in": "r²SCAN+rVV10", "starting_structure": "a calculated one from the Open Quantum Materials Database"}, "values": {"filled_shells": {"K 3p": {"electrons_per_atom": 6.0, "centre_eV": -14.7, "lower_mark_eV": -14.9, "upper_mark_eV": -14.5}, "Cu 3d": {"electrons_per_atom": 9.8, "centre_eV": -1.89, "lower_mark_eV": -2.6, "upper_mark_eV": -1.0}, "Ag 4d": {"electrons_per_atom": 9.8, "centre_eV": -4.23, "lower_mark_eV": -4.6, "upper_mark_eV": -3.5}, "As 4s": {"electrons_per_atom": 1.7, "centre_eV": -9.74, "lower_mark_eV": -10.1, "upper_mark_eV": -7.1}, "As 4p": {"electrons_per_atom": 4.6, "centre_eV": -1.31, "lower_mark_eV": -3.4, "upper_mark_eV": -0.2}}, "shares_within_0.3_eV_of_the_valence_band_top_percent": {"As 4p": 69, "Cu 3d": 17, "Ag 4d": 3, "the rest": 11}, "shares_within_0.3_eV_of_the_conduction_band_bottom_percent": {"As 4p": 7, "As 4s": 2, "Cu 3d": 1, "the rest": 90}, "shares_of_the_highest_filled_state_percent": {"As 4p": 76, "Cu 3d": 14, "Ag 4d": 3, "the rest": 7}, "shares_of_the_lowest_empty_state_percent": {"As 4p": 3, "the rest": 97}}, "ground_state": {"method": "r²SCAN+rVV10", "program": "our DFT code", "energy_above_hull_meV_per_atom": 1, "magnetic_order": "none"}, "notes_on_the_results": {"notes": ["The highest energy at which K 3p holds most of the states is −14.43 eV, and the next band begins 4.20 eV above that.", "The rest of the states lies in shells that aren't named, such as most elements' outer s, or in no orbital, as between the atoms. At the conduction-band bottom it is so large that the named shells are a poor description. Most metals' empty p shells aren't projected on, so their neighbours' counts and shares take in part of that weight."]}, "run_times": {"this_property": ["Our DFT code, r²SCAN+rVV10 single point with density of states (8 atoms, 80 k-points, 810-point k-mesh for the density of states): 16 s on 16 vCPUs (AMD EPYC)."]}}